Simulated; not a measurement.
{"property": "binding of a point defect to a dislocation", "host": "Si", "host_structure": "diamond-cubic", "dislocation": "Frank partial of interstitial type", "burgers_vector": "1/3⟨111⟩, 3.14 Å long", "line": "⟨110⟩", "fault_plane": "{111}", "form": "5/7 ring, with every atom fourfold (rings as seen along the line)", "defect": "interstitial Ru", "series": ["Interstitials at the Frank partial of interstitial type in Si, by defect", "Interstitial Ru at the dislocations of Si, by dislocation", "Interstitial Ru at the Frank partial of interstitial type in diamond-cubic elements, by host"], "definition": "The defect's energy in the perfect crystal less that at its best place found at the core, each over the same cell without it, so that a positive value means attraction. The defect is defined by the atoms added and removed, and may take any shape. The main value has the Fermi level at the middle of each method's own gap, and on each side the charge that HSE06 makes stable there, among those found. The cores' own bands keep their filling.", "cell": "A periodic cell of 624 atoms, 15.4 Å long along the line, has two straight dislocations of opposite sign, joined by a ribbon of extrinsic stacking fault. Each lies 19 Å from the nearest other, and the cell was strained to cancel its mean stress, except along the line. One dislocation takes the defect.", "method": "Plane-wave PAW DFT in our DFT code, at 0 K, with no vibrations or spin–orbit coupling. Every run has a cutoff of 330 eV (the middle of its fade, and below the program's default for many elements) and Gaussian smearing of 0.01 eV. r²SCAN relaxed the structures, at its own lattice. The values in HSE06 and a dielectric-dependent r²SCAN hybrid (8.5% exact exchange, which is 1/ε∞ in r²SCAN) are single points on those. Each supercell's energy follows our DFT code's search for lower electronic states, magnetic ones included. The reference is a perfect supercell of 576 atoms with the same length along the line. Forces are under 0.02 eV/Å, at the k-point (¼, ¼, ¼). Charged cells have Kumagai and Oba's correction, with r²SCAN's static permittivity (a mean of 11.7), and the two cells are aligned by the potential at the atoms farthest from the cores. A charge counts only where our own test finds its carriers bound to the defect, and not spread through the cell or along a core. A carrier that only a hybrid's own relaxation would trap is missed.", "search": "At the core the learned potential PET-MAD made 96 relaxations, from unlike hollows and other places and from random leaps. At each charge of the main search another learned potential relaxed 76 starts. In 88 more in all, the interstitial had changed places with a near atom. DFT relaxed 14 structures: the lowest of those, and at other charges its own lowest. The perfect crystal was searched likewise, with 5 in DFT.", "known_errors": "This kind of calculation missed its small check against measurements. In Si, r²SCAN binds neutral O 44% and neutral B 90% more strongly than measured, and neutral Au 53% more weakly, though measurements average over sites. A weaker check of sites, mostly against images of nitride alloys, passed with 9 of 10: in eight cases in GaN, AlN and diamond (four from one experiment) r²SCAN puts the solute on the observed side of the core, as its size alone would, and in GaN it picks the dislocation that gathers more Al, but not the one that gathers more Mg. Binding energies in other hosts, and the charge levels, are unchecked. In 15 repeats, a cell with 1.8 times the atoms changed r²SCAN's binding by 0.025 eV (3%) on average, and by up to 0.08 eV (20%) for a charged dopant in GaAs. In 5, a longer line changed it by 0.016 eV (1%) on average. In 29 random cases, two searches from different seeds, one twice as wide and neither with exchanges of atoms, gave main values within 0.05 eV in 25. For a vacancy and an interstitial in SiC they differed by 0.6 and 0.7 eV (19 and 66%). In 6 cases the energy at some charge differed by over 0.1 eV, so the other charges and the levels are less sure. On 67 bindings in 14 semiconductors, r²SCAN in VASP differed by 0.024 eV (2%) on average, and at most by 0.18 eV (43%), for Cu in InP. That leaves out five in which VASP ended in another spin state, and those in which it gave no value. In 58 tests of r²SCAN, PBEsol and RPBE on small cells, these settings gave forces within 0.5% of those at 600 eV with the default cores.", "charge": {"at_the_core": 0, "in_the_perfect_crystal": 0}, "binding_energy_eV": {"r²SCAN": 1.19, "HSE06": 1.14, "dielectric-dependent r²SCAN hybrid": 1.14}, "agreement": "All find attraction. They span 0.05 eV, or 4% of their mean size.", "by_charge": {"+2": {"r²SCAN at the core": "leaves holes in a band", "r²SCAN in the perfect crystal": "not calculated"}, "+1": {"r²SCAN at the core": "not calculated", "r²SCAN in the perfect crystal": "10 Si at 2.45–2.74 Å, 1.0 μB"}, "0": {"r²SCAN at the core": "7 Si at 2.32–2.68 Å, 0.0 μB", "r²SCAN in the perfect crystal": "10 Si at 2.44–2.72 Å, 2.0 μB", "binding_eV": {"r²SCAN": 1.19, "HSE06": 1.14}}, "−1": {"r²SCAN at the core": "7 Si at 2.33–2.63 Å, 1.0 μB, but not stable while the clean core is neutral, so the core itself may hold these carriers", "r²SCAN in the perfect crystal": "10 Si at 2.45–2.71 Å, 1.0 μB"}, "−2": {"r²SCAN at the core": "leaves electrons in a band", "r²SCAN in the perfect crystal": "10 Si at 2.45–2.69 Å, 0.0 μB, and metastable, as freeing carriers to a band gains 0.21 eV"}}, "charge_levels": {"about": "Transitions between the charges that count, in eV above the perfect crystal's valence edge, so with no shallow, hydrogen-like ones. HSE06 has only the charges that r²SCAN makes stable, or nearly so, in or near its gap, at the core or in the crystal. The core's are given only within the window in which the clean core stays neutral, as judged by the clean array's bands and by opening a bond to trap two carriers.", "r²SCAN": {"crystal's_gap": 0.77, "in_the_perfect_crystal": {"0/−1": 0.77}, "window": [0.16, 0.42], "at_the_core": "none found", "binding_eV_with_the_Fermi_level_at_the_window's_ends": [1.19, 1.19]}, "HSE06": {"crystal's_gap": 1.15, "in_the_perfect_crystal": {"+1/0": 0.12, "0/−1": 1.14}, "window": [0.19, 0.8], "at_the_core": "none found", "binding_eV_with_the_Fermi_level_at_the_window's_ends": [1.14, 1.14]}}, "by_place": {"about": "r²SCAN's binding at each unlike place that it relaxed, with the charge 0 there and in the perfect crystal.", "columns": ["x from the core's middle (Å)", "y", "the clean site's volume (% over the crystal's)", "nearest atoms", "binding (eV)"], "rows": [[-0.9, 1.4, 0.9, "7 Si at 2.32–2.68 Å, with 0 μB, for 2 in the crystal", 1.19], [-1.1, -2.0, 3.8, "8 Si at 2.26–2.68 Å, with 0 μB, for 2 in the crystal", 1.16], [-0.7, 1.5, 0.0, "7 Si at 2.33–2.62 Å, with 0 μB, for 2 in the crystal", 1.16], [0.2, 0.4, -2.9, "6 Si at 2.24–2.54 Å, with 0 μB, for 2 in the crystal", 1.08], [-1.4, 0.5, 1.7, "6 Si at 2.29–2.60 Å, with 0 μB, for 2 in the crystal", 1.06], [0.1, 1.2, -3.5, "6 Si at 2.27–2.76 Å, with 0 μB, for 2 in the crystal", 0.75]]}, "structures_in_r²SCAN": {"about": "Of the main states. Atoms are given in Å from the guest, with z along the line, and at the core y normal to {111}. The crystal's nearest neighbours are 2.36 Å apart. An interstitial's clean site is the six nearest atoms of the clean cell. A Löwdin charge depends on its basis, and suits only a comparison of the two places.", "clean_core": {"period_ang": 3.85, "in_7.70_ang_of_line": {"rings_of_3_4_5_or_7_atoms": {"5": 4, "7": 6}, "atoms_without_their_four_usual_neighbours": {}}, "shortest_and_longest_bonds_ang": {"Si–Si": [2.26, 2.54]}, "least_and_greatest_bond_angle_deg": [86, 133]}, "at_the_core": {"ang_from_the_core's_middle": 1.7, "side": "away from the extra half-plane (stretched)", "clean_site's_Voronoi_volume_percent_over_the_crystal's": 0.9, "electron's_potential_energy_at_the_clean_site_over_the_far_atoms'_eV": -0.07, "nearest_atoms": "7 Si at 2.32–2.68 Å", "host_atoms_that_moved_over_0.3_bonds": 0, "Lowdin_charge_e": 0.1, "moment_added_to_the_cell_muB": 0.0, "atoms": ["Ru 0.00 0.00 0.00", "Si 0.83 -2.14 -0.38", "Si 1.44 -0.27 1.87", "Si -1.96 1.30 0.53", "Si -1.69 -1.66 0.71", "Si 1.39 -0.50 -1.99", "Si 0.10 2.51 0.51", "Si 1.29 1.82 -1.48", "Si -1.13 -2.89 -1.29", "Si 1.37 1.98 2.39", "Si -3.13 1.84 -1.45", "Si -1.96 0.96 -3.32", "Si -0.98 -2.67 2.80", "Si -2.13 -1.61 -3.11", "Si 0.12 2.29 -3.45", "Si 3.69 -0.68 -1.82", "Si 1.00 -1.72 3.67"]}, "in_the_perfect_crystal": {"nearest_atoms": "10 Si at 2.44–2.72 Å", "host_atoms_that_moved_over_0.3_bonds": 0, "Lowdin_charge_e": 0.22, "moment_added_to_the_cell_muB": 2.0, "guest's_Hirshfeld_moment_muB": 0.96, "relaxation_volume_from_the_cell's_pressure_ang3": 2.2, "atoms": ["Ru 0.00 0.00 0.00", "Si 1.15 -0.81 -1.99", "Si -2.30 -0.81 0.00", "Si 0.00 2.44 0.00", "Si 1.15 -0.81 2.00", "Si -1.11 -1.57 -1.92", "Si 1.11 1.57 -1.92", "Si 2.22 -1.57 0.00", "Si -2.22 1.57 0.00", "Si -1.11 -1.57 1.93", "Si 1.11 1.57 1.93"]}}, "run_times": ["r²SCAN relaxation of the host alone in the dipole's cell, with a search for lower electronic states, in our DFT code (624 atoms): 403 s on 32 vCPUs (AMD EPYC).", "a search of a defect's sites and shapes, with the learned potential PET-MAD, 2 runs (576 to 624 atoms): 326 to 332 s each on 16 vCPUs (AMD EPYC, Intel Xeon).", "r²SCAN relaxation of the defect in the dipole's cell, with a search for lower electronic states, in our DFT code, 13 runs (625 atoms): 52 to 133 s each on one H100.", "relaxations with a learned potential, and not DFT, 15 runs (577 to 625 atoms): 5 to 22 s each on one shared H100.", "r²SCAN relaxation of the defect in the dipole's cell, with a search for lower electronic states, in our DFT code (625 atoms): 1,966 s on 32 vCPUs (Intel Xeon).", "r²SCAN relaxation of the host after the guest has left, in the dipole's cell, with a search for lower electronic states, in our DFT code, 2 runs (624 atoms): 29 to 30 s each on one H100.", "HSE06 single point of the defect in the dipole's cell, with a search for lower electronic states, in our DFT code, 2 runs (625 atoms): 66 to 73 s each on one H100.", "HSE06 single point of the host alone in the dipole's cell, with a search for lower electronic states, in our DFT code (624 atoms): 51 s on one H200.", "r²SCAN relaxation of carriers that the clean core traps, in the dipole's cell, with a search for lower electronic states, in our DFT code, 2 runs (624 atoms): 420 to 443 s each on 32 vCPUs (AMD EPYC).", "dielectric-dependent r²SCAN hybrid single point of the defect in the dipole's cell, with a search for lower electronic states, in our DFT code (625 atoms): 89 s on one H100.", "dielectric-dependent r²SCAN hybrid single point of the host alone in the dipole's cell, with a search for lower electronic states, in our DFT code (624 atoms): 70 s on one H100.", "r²SCAN relaxation of the host alone in the perfect supercell, with a search for lower electronic states, in our DFT code (576 atoms): 321 s on 32 vCPUs (AMD EPYC).", "r²SCAN relaxation of the defect in the perfect supercell, with a search for lower electronic states, in our DFT code, 5 runs (577 atoms): 922 to 3,209 s each on 32 vCPUs (AMD EPYC).", "HSE06 single point of the defect in the perfect supercell, with a search for lower electronic states, in our DFT code, 3 runs (577 atoms): 126 to 230 s each on one H200.", "HSE06 single point of the host alone in the perfect supercell, with a search for lower electronic states, in our DFT code (576 atoms): 47 s on one H100.", "HSE06 single point of the defect in the perfect supercell, with a search for lower electronic states, in our DFT code (577 atoms): 71 s on one H100.", "dielectric-dependent r²SCAN hybrid single point of the defect in the perfect supercell, with a search for lower electronic states, in our DFT code (577 atoms): 72 s on one H200.", "dielectric-dependent r²SCAN hybrid single point of the host alone in the perfect supercell, with a search for lower electronic states, in our DFT code (576 atoms): 56 s on one H200."]}